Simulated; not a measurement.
{"material": "amorphous Ge₅₀Pb₃₆Al₁₄ oxide", "family": "optical oxide films and glasses", "design": {"base": "Ge", "second": "Al", "second_percent": 14, "third": "Pb", "third_percent": 36, "fourth": null, "fourth_percent": 0}, "nominal_atomic_percent": {"Al": 5.45, "Ge": 19.46, "O": 61.09, "Pb": 14.01}, "method": "One cell of this glass, which learned potentials quenched from the melt and DFT then relaxed. One cell's values scatter about the glass's. Springs kept the hot anions from pairing. So fast a quench leaves more disorder than a real glass has, and the composition may really crystallise or unmix. VASP then calculated the cells in r²SCAN+rVV10 at one k-point, without spin. A cell counts as relaxed if no force is over 0.15 eV/Å. A learned potential proposes how the ions follow a strain or a field, and directions in which it slides are pinned. That can leave one cell's modulus a fifth too high. The moduli are Voigt's averages, an upper bound. Neighbours are counted within 1.32 times the cation's usual distance to its three nearest anions, and their means are over the cations. The mean bond length averages each kind of bond's median. The formation energy is from the elements' crystals and molecules, whose runs had their own cutoff and k-meshes, with no correction. The electrons' responses are plain r²SCAN's. The spectrum is of independent electrons on a finer mesh, with the empty bands raised by HSE06's shift. Tauc's line is fitted where α is 30,000 to 200,000 per cm, and no gap is given where it ends well below the cells' lowest transitions. The index is at 633 nm, from ε∞ in a finite field, with that spectrum's dispersion.", "check_against_measurements": {"summary": "Against measurements on dense films and bulk glasses of oxides and oxynitrides, this method's mean error, and its root-mean-square error in a change, were: density 1% low and 5% (45 cases); Young's modulus 18% low and 21% (29 cases); index 1% high and 3% (34 cases); dielectric constant κ 3% low and 37% (76 cases); Tauc gap 13% low and 23% (31 cases, and 1 with no value). Over amorphous materials of all sorts, they were 1% high and 2% for 50 bond lengths, and 1% high and 13% for 53 coordination numbers. No formation energy or thermal conductivity was compared.", "properties": {"density": {"bar": "met", "least_change_taken_as_resolved": "12%"}, "Young's modulus": {"bar": "missed, with an error in a change of 21% (23% among films), against a bar of 11% and 64% for predicting no change", "least_change_taken_as_resolved": "26%"}, "refractive index": {"bar": "missed, with an error in a change of 4.1% among films, against a bar of 3.5% and 19% for predicting no change", "least_change_taken_as_resolved": "7%"}, "dielectric constant κ": {"bar": "missed, with an error in a change of 37% (45% among films), against a bar of 15% and 90% for predicting no change", "least_change_taken_as_resolved": "57%"}, "Tauc gap": {"bar": "missed, with an error in a change of 23%, against a bar of 9% and 39% for predicting no change", "least_change_taken_as_resolved": "26%"}, "mean bond length": {"bar": "missed, with an error in a change of 2.7% among films, against a bar of 2% and 22% for predicting no change", "least_change_taken_as_resolved": "4%"}, "mean coordination number": {"bar": "missed, with an error in a change of 13% (15% among films), against a bar of 10% and 69% for predicting no change", "least_change_taken_as_resolved": "17%"}}}, "atoms_in_the_cell": {"Al": 6, "Ge": 19, "O": 61, "Pb": 14}, "density_g_per_cm3": 5.731, "youngs_modulus_gpa": 44.559, "mean_coordination": 4.564, "mean_bond_length_angstrom": 2.058, "formation_energy_ev_per_atom": -1.873, "bulk_modulus_gpa": 39.328, "shear_modulus_gpa": 16.992, "hse06_gap_between_levels_at_gamma_ev": 3.547, "failures": ["It gave no response to a field. The electrons didn't reach self-consistency."], "structure_from_the_learned_potential": {"cubic_cell_side_angstrom": 11.709, "positions_angstrom": {"Al": [[1.421, 0.262, 5.243], [6.456, 1.543, 7.336], [2.988, 4.85, 4.163], [5.309, 7.268, 0.924], [11.496, 1.23, 7.82], [1.151, 8.292, 9.287]], "Ge": [[11.424, 9.52, 4.448], [8.929, 9.692, 2.66], [2.44, 6.336, 1.503], [2.009, 0.782, 10.165], [2.764, 10.333, 7.684], [8.423, 5.771, 1.5], [2.063, 7.727, 4.311], [9.152, 2.728, 6.596], [4.647, 11.503, 5.551], [4.23, 9.589, 3.2], [4.854, 1.949, 9.829], [7.866, 8.824, 11.555], [11.496, 4.174, 0.598], [0.625, 2.925, 3.319], [7.36, 0.097, 9.948], [1.368, 4.915, 9.625], [8.317, 7.819, 8.645], [4.569, 5.071, 10.029], [10.517, 9.839, 7.529]], "O": [[0.824, 6.578, 9.332], [3.385, 10.487, 1.984], [4.039, 3.837, 5.035], [7.278, 0.304, 8.227], [6.181, 8.52, 0.097], [10.239, 2.466, 7.906], [8.758, 9.98, 0.939], [0.046, 4.202, 10.543], [2.69, 8.709, 8.425], [7.844, 8.865, 3.735], [7.65, 10.159, 10.301], [1.486, 10.666, 6.619], [0.942, 3.245, 1.589], [3.146, 9.082, 4.503], [3.207, 2.045, 10.394], [6.011, 0.842, 5.801], [1.142, 8.94, 10.884], [1.375, 1.398, 3.571], [1.235, 4.369, 7.988], [9.096, 6.332, 8.026], [6.39, 6.163, 1.899], [7.86, 4.41, 0.537], [0.68, 1.444, 6.338], [3.508, 7.405, 0.617], [8.876, 9.242, 7.776], [11.565, 8.61, 8.133], [3.196, 0.639, 5.211], [8.556, 1.197, 10.639], [7.517, 2.963, 7.334], [10.294, 9.885, 5.748], [2.886, 4.849, 10.492], [8.653, 7.476, 1.124], [1.316, 4.233, 4.238], [0.515, 8.057, 5.065], [10.654, 11.416, 8.142], [4.935, 1.956, 8.101], [3.384, 5.215, 2.447], [2.84, 6.387, 5.048], [9.333, 4.359, 5.946], [5.78, 0.694, 10.613], [0.525, 1.348, 9.481], [10.608, 3.091, 3.567], [4.688, 5.518, 8.381], [10.316, 2.765, 0.324], [1.769, 0.135, 0.056], [5.072, 8.194, 2.609], [5.308, 10.605, 4.171], [8.767, 7.837, 10.341], [8.404, 5.496, 3.258], [10.561, 8.999, 2.978], [4.382, 10.414, 6.947], [6.672, 7.558, 8.168], [8.919, 1.432, 5.453], [10.329, 5.379, 1.302], [5.331, 5.832, 11.394], [1.595, 7.468, 2.623], [8.975, 11.29, 3.415], [1.033, 5.808, 0.624], [5.469, 3.524, 10.349], [2.868, 11.339, 9.143], [0.73, 10.812, 4.081]], "Pb": [[3.221, 9.657, 11.415], [10.621, 0.593, 11.407], [5.72, 4.078, 1.16], [7.978, 10.753, 5.528], [8.703, 1.849, 3.27], [11.402, 6.095, 7.285], [10.426, 5.332, 4.13], [6.598, 7.03, 3.934], [2.905, 2.923, 6.679], [11.253, 7.726, 0.68], [8.946, 3.486, 10.353], [4.594, 7.463, 7.279], [2.927, 1.027, 1.874], [7.351, 5.304, 6.909]]}}, "structure_relaxed_by_dft": {"cubic_cell_side_angstrom": 11.623, "positions_angstrom": {"Al": [[1.39, 0.259, 5.171], [6.41, 1.573, 7.24], [3.039, 4.796, 4.143], [5.26, 7.198, 0.894], [11.4, 1.243, 7.769], [1.159, 8.225, 9.229]], "Ge": [[11.343, 9.414, 4.407], [8.828, 9.591, 2.657], [2.414, 6.278, 1.478], [1.981, 0.802, 10.112], [2.755, 10.277, 7.62], [8.313, 5.729, 1.511], [2.073, 7.652, 4.308], [9.105, 2.756, 6.54], [4.627, 11.448, 5.48], [4.191, 9.523, 3.169], [4.821, 1.911, 9.74], [7.807, 8.76, 11.478], [11.397, 4.14, 0.618], [0.626, 2.917, 3.329], [7.321, 0.076, 9.831], [1.358, 4.851, 9.566], [8.259, 7.753, 8.615], [4.553, 5.022, 9.92], [10.444, 9.772, 7.482]], "O": [[0.835, 6.518, 9.286], [3.344, 10.429, 1.96], [4.122, 3.795, 4.994], [7.234, 0.321, 8.112], [6.111, 8.473, 0.08], [10.16, 2.489, 7.882], [8.662, 9.952, 0.94], [0.017, 4.146, 10.468], [2.693, 8.654, 8.369], [7.739, 8.787, 3.755], [7.623, 10.048, 10.167], [1.456, 10.593, 6.566], [0.969, 3.248, 1.606], [3.143, 9.022, 4.511], [3.197, 2.05, 10.365], [5.977, 0.903, 5.694], [1.143, 8.899, 10.815], [1.327, 1.36, 3.541], [1.24, 4.3, 7.925], [9.022, 6.261, 7.985], [6.324, 6.092, 1.886], [7.785, 4.358, 0.533], [0.64, 1.438, 6.268], [3.471, 7.33, 0.56], [8.8, 9.156, 7.696], [11.485, 8.539, 8.088], [3.16, 0.644, 5.133], [8.493, 1.183, 10.55], [7.461, 2.988, 7.283], [10.227, 9.829, 5.703], [2.88, 4.792, 10.444], [8.537, 7.458, 1.172], [1.369, 4.184, 4.274], [0.518, 7.96, 5.071], [10.552, 11.351, 8.113], [4.871, 1.925, 8.005], [3.38, 5.16, 2.42], [2.892, 6.326, 5.039], [9.299, 4.384, 5.898], [5.73, 0.635, 10.517], [0.514, 1.381, 9.412], [10.525, 3.111, 3.551], [4.61, 5.44, 8.256], [10.231, 2.714, 0.376], [1.728, 0.152, 0.086], [4.991, 8.106, 2.568], [5.296, 10.541, 4.109], [8.763, 7.765, 10.305], [8.313, 5.456, 3.277], [10.451, 8.855, 2.97], [4.384, 10.375, 6.897], [6.597, 7.481, 8.19], [8.868, 1.442, 5.415], [10.218, 5.352, 1.311], [5.325, 5.785, 11.28], [1.603, 7.418, 2.618], [8.919, 11.195, 3.414], [0.992, 5.759, 0.617], [5.484, 3.481, 10.225], [2.86, 11.301, 9.07], [0.751, 10.689, 4.004]], "Pb": [[3.238, 9.605, 11.329], [10.531, 0.547, 11.353], [5.652, 4.001, 1.142], [7.909, 10.677, 5.527], [8.637, 1.836, 3.225], [11.294, 6.024, 7.218], [10.372, 5.371, 4.049], [6.491, 6.952, 3.94], [2.898, 2.903, 6.617], [11.14, 7.703, 0.628], [8.905, 3.46, 10.244], [4.552, 7.432, 7.203], [2.908, 1.054, 1.87], [7.256, 5.291, 6.842]]}}, "run_times": ["melt and quench on the learned potential PET-MAD-S 1.6 (with VASP's single points, to correct its pressure), 6 runs (98 to 103 atoms): 6,517 to 15,951 s each on 4 vCPUs (AMD EPYC).", "r²SCAN+rVV10 relaxation in VASP, 6 runs (98 to 103 atoms): 1,005 to 1,783 s each on 16 vCPUs (AMD EPYC, Intel Xeon).", "r²SCAN response to a field in VASP, 3 runs (98 to 103 atoms): 1,963 to 3,987 s each on 16 vCPUs (AMD EPYC, Intel Xeon).", "r²SCAN response to a field in VASP (again, by damped steps, as the Born charges had missed their sum rule), 3 runs (98 to 103 atoms): 3,529 to 5,117 s each on 16 vCPUs (AMD EPYC).", "r²SCAN+rVV10 force constants in VASP, 3 runs (98 to 103 atoms): 1,251 to 1,649 s each on 16 vCPUs (AMD EPYC).", "r²SCAN+rVV10 elastic constants in VASP, 6 runs (98 to 103 atoms): 1,840 to 2,846 s each on 16 vCPUs (AMD EPYC, Intel Xeon).", "HSE06 levels in VASP, 4 runs (98 to 103 atoms): 379 to 516 s each on 16 vCPUs (AMD EPYC, Intel Xeon).", "r²SCAN optical spectrum in VASP, 4 runs (98 to 103 atoms): 1,086 to 1,592 s each on 16 vCPUs (AMD EPYC, Intel Xeon).", "r²SCAN response to a field in VASP, with no result: 11,146 s on 16 vCPUs (AMD EPYC)."]}